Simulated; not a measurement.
{"formula": "Pu3O8", "space_group": "Cmcm", "property": "effective masses", "method": {"name": "r²SCAN without spin–orbit coupling or phonons, as the bare bands' conductivity masses, averaged over each edge's carriers at 300 K", "program": "The DFT code and BoltzTraP2 26.3.1", "known_error": "Our tests don't cover masses that fail their checks, or that are from a gap under 0.1 eV."}, "notes": ["Carrier masses, by BoltzTraP2 on the DFT code's bands in r²SCAN without spin–orbit coupling, whose gap is 0.10 eV. They are averaged over the carriers in all of a band edge's valleys at 300 K, with one relaxation time. Below, k is in the reciprocal axes of the conventional cell. The figures in these notes are only a guide, and aren't given as values.", "In reality an actinide's 5f bands are much changed by spin–orbit coupling and by correlation, which are left out, so the figures for any edge that is made of them are only a rough guide.", "The remaining notes are on the crystal's structure and ground state.", "A partly filled 5f shell has several states in r²SCAN, and a calculation can end in one that is up to 0.1 eV per atom above the lowest, with another gap and another ranking of the magnetic orders.", "r²SCAN puts the filled 5f levels of plutonium too high and the empty ones too low, so the real gap may be much wider than r²SCAN's, as it was by 1.5 to 2 eV in our tests of three dioxides.", "r²SCAN can choose the wrong magnetic order, or give one to a crystal that really has none."], "caution": "Some of these results are doubtful; see the notes after them.", "structure": {"cell": {"a": 7.282, "b": 11.192, "c": 8.279}, "sites": [["Pu", "4c", 0, 0.0127, 0.25], ["Pu", "4c", 0, 0.3322, 0.25], ["Pu", "4c", 0, 0.6471, 0.25], ["O", "4a", 0, 0, 0], ["O", "4c", 0, 0.8402, 0.25], ["O", "8f", 0, 0.3501, 0.5261], ["O", "8g", 0.173, 0.1945, 0.25], ["O", "8g", 0.1756, 0.4669, 0.25]], "relaxed_in": "r²SCAN", "starting_structure": "a guess, made by putting other elements into another crystal's structure, and relaxing or resizing it with learned potentials"}, "values": {"electron_mass_mₑ": null, "hole_mass_mₑ": null}, "ground_state": {"method": "r²SCAN", "program": "dft", "energy_above_hull_meV_per_atom": 110, "magnetic_order": "ferromagnetic", "kind_of_order_is_decided_in_this_method": false}, "notes_on_the_results": {"notes": ["Electrons, whose edge lies at Γ: 1.26 mₑ along c, 7.35 along b and 36.9 along a, with a harmonic mean of 3.14. Their density-of-states mass, that of one band with both spins which would hold as many carriers as all their valleys do, is 3.32 mₑ. At the edge's own wavevector, the next band of its spin lies 0.06 eV higher. Among the states within 0.1 eV of the edge, that vertical distance falls to zero. The other spin's edge lies about 0.94 eV higher.", "Holes, whose edge lies at the zone-boundary point k = (0, 1, 0): 2.81 mₑ along c, 3.90 along b and 15.4 along a, with a harmonic mean of 4.43. Their density-of-states mass, that of one band with both spins which would hold as many carriers as all their valleys do, is 2.84 mₑ. At the edge's own wavevector, the next band of its spin lies 0.51 eV lower. Among the states within 0.1 eV of the edge, that vertical distance falls to about 0.04 eV. The other spin's edge lies about 1.23 eV lower.", "With a gap under 0.1 eV the masses are unsure, since a slight error in the levels could close it, or change a light mass greatly.", "The remaining notes are on the crystal's structure and ground state.", "Learned potentials relaxed some other structures of this formula and put them higher, and DFT didn't calculate them, so one may still be lower.", "The ground state's moments on plutonium are the spins alone, without the orbital moments that spin–orbit coupling brings. The real moments on plutonium, and their order, may be quite different, or they may vanish.", "The magnetic order is undecided, since the lowest states are too close to rank with confidence.", "The gap depends on the order: in r²SCAN and on the same k-points, another state, with opposed spins and no net moment, has a gap of 0.21 eV."]}, "run_times": {"this_property": ["r²SCAN single point with band energies, 5 runs (22 atoms, 384 k-points, spin-polarised): from 2.2 min (bands at 39 k-points) to 6.8 min (bands at 249 k-points) on 16 vCPUs (Intel Xeon), summing to 21 min.", "BoltzTraP2, band interpolation and Boltzmann transport (22 atoms, 11 bands, 516 irreducible k-points): 5 s on 4 vCPUs (AMD EPYC).", "Together these used 5.6 vCPU-hours."]}}